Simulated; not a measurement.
{"reaction": "Hf(OEt)4 → Hf(OH)(OEt)3 + C2H4", "what": "Loss of an alkene from OEt in tetraethoxohafnium, in the gas", "ligands": {"OEt": "ethoxo", "OH": "hydroxo"}, "about": "Each species is calculated as one uncharged molecule in vacuum, in its lowest form found, whatever its form in a real solid, liquid or vapour. Molecules are chosen to fill series, and some have never been made.", "series": ["Loss of an alkene from OEt in M(OEt)4, in the gas", "Loss of an alkene from X in HfX4, in the gas", "Loss of an alkene from OEt in Hf(OEt)Z3, in the gas"], "method": {"program": "The DFT code, in Gaussian basis sets, with all electrons and scalar relativity (X2C).", "structures": "Shapes, conformers and spins were searched with the learned potential OrbMol-v2. The lowest few of each spin were then relaxed in PBE0-D3(BJ), which also gave the harmonic vibrations. That used x2c-TZVPPall on C and H, and the energies' basis on other atoms.", "energies": "Single points on those structures, each with a search for lower electronic states, in x2c-TZVPPall (quadruple zeta from K on) with added diffuse functions, and with no counterpoise correction. Open shells are unrestricted, and so is a singlet where that lowers it. Each species has the spin that is lowest in ωB97M-V, which is the main method. ωB97M(2) is a double hybrid.", "CCSD(T)": "On restricted Hartree–Fock orbitals, in x2c-TZVPPall, plus MP2's change on going to x2c-QZVPPall with added diffuse functions. Hf to Hg instead have cc-pwCVTZ-PP and cc-pwCVQZ-PP, with core potentials. The valence is correlated, with any shells just under it, and the rest is frozen. It isn't extrapolated to a complete basis.", "thermal_terms": "An ideal gas at 1 bar, of rigid rotors with PBE0-D3(BJ)'s unscaled harmonic vibrations. The entropy of modes under about 100 cm⁻¹ is damped by Grimme's formula. Only one conformer counts, so entropies and free energies of floppy molecules are rough. All the methods share these terms, and the spin–orbit shift.", "charges_and_bond_orders": "Intrinsic charges and spin populations come from the DFT code's own form of intrinsic atomic orbitals, and bond orders are Wiberg–Mayer indices in similar orbitals.", "spin_orbit_coupling": "Its shift is that of self-consistent two-component PBE0, in a triple-zeta basis with spin–orbit core potentials on heavy atoms. A light degenerate radical has its first-order lowering instead, and a free F, Cl or Br atom has its hydride's shift plus that lowering (an atom's from the DFT code's built-in PBE atom)."}, "check_against_measurements": "This kind of step is unchecked, as the check had no such case. On 16 measured enthalpies of reductive elimination (of H2, CH4, SiH4 or a halogen, mostly from groups 13 and 14), ωB97M-V is off by a mean of 11 kJ/mol (3.7%), and passes the marks that were set beforehand.", "check_of_the_search": "Of 139 random reactions that were searched again, with 2.5 times the effort and other random starts, 0 of 263 species and 2 of 32 saddles came out over 4 kJ/mol lower. The largest fall in a barrier was 41 kJ/mol (13%). The reaction enthalpies moved by a mean of 0.1 kJ/mol (0.04%). That leaves out 1 whose repeat hadn't ended.", "products_less_reactants": {"enthalpy_at_298_K_kJ_per_mol": {"ωB97M-V": 60.5, "PBE0-D3(BJ)": 74.5, "r²SCAN-D4": 67.8, "ωB97M(2)": 64.3, "CCSD(T)": 58.6}, "agreement": "The 5 values agree on its sign. They span 16 kJ/mol, or 26% of ωB97M-V's.", "its_parts_kJ_per_mol": {"ωB97M-V electronic energy": 74.1, "spin–orbit shift": 0.0, "PBE0-D3(BJ) zero-point energy": -17.1, "heating to 298 K": 3.5}, "PBE0-D3(BJ)_entropy_at_298_K_J_per_mol_K": 150, "ωB97M-V_Gibbs_energy_at_1_bar_kJ_per_mol": {"298 K": 16, "500 K": -18, "700 K": -52}, "D3(BJ)_dispersion's_part_of_PBE0's_value_kJ_per_mol": 6.2}, "barrier": {"path": "One step, in the reactant's spin, in which a hydrogen moves from the alkyl group's second carbon to the ligand's donor atom, whose bond to that group breaks. No other mechanism was searched, and one may be faster.", "search": "It's the lowest found in 48 tries with the learned potential OrbMol-v2, refined in PBE0-D3(BJ). Only the potential's own saddle, which lies close by, was followed downhill to both sides.", "check_against_measurements": "This kind of step is unchecked, as the check had no such case. A check on 9 measured activation energies (of β-hydride elimination from alkyls of B, Al and Ga, and of the decay of SiH4, Si2H6 and GeH4) missed its marks, as only 5 gave a saddle in PBE0. With ωB97M-V added for such saddles, 9 of the same cases give one, and ωB97M-V is off by a mean of 10 kJ/mol (6.3%), and most on Si2H6, whose saddle lies under its products. Its changes between like molecules are 83% off, and too few are clear for a verdict.", "from_the_separate_reactants_to_the_saddle_without_tunnelling": {"enthalpy_at_298_K_kJ_per_mol": {"ωB97M-V": 274.9, "PBE0-D3(BJ)": 271.2, "r²SCAN-D4": 256.5, "ωB97M(2)": 274.5, "CCSD(T)": 279.3}, "agreement": "The 5 values agree on its sign. They span 23 kJ/mol, or 8% of ωB97M-V's.", "its_parts_kJ_per_mol": {"ωB97M-V electronic energy": 296.7, "spin–orbit shift": -0.1, "PBE0-D3(BJ) zero-point energy": -21.8, "heating to 298 K": 0.1}, "PBE0-D3(BJ)_entropy_at_298_K_J_per_mol_K": -2, "ωB97M-V_Gibbs_energy_at_1_bar_kJ_per_mol": {"298 K": 276, "500 K": 275, "700 K": 275}, "D3(BJ)_dispersion's_part_of_PBE0's_value_kJ_per_mol": -0.3}, "saddle_in_PBE0-D3(BJ)": {"imaginary_wavenumber_cm⁻¹": 1980, "breaking": [{"bond": "C–H", "length_Å": 1.411, "order": 0.38}, {"bond": "O–C", "length_Å": 1.852, "order": 0.48}], "forming": [{"bond": "O–H", "length_Å": 1.246, "order": 0.38}], "moving_hydrogen's_intrinsic_charge_e": 0.35, "centre's_intrinsic_charge_e": 1.56, "atoms_Å": "Hf 0.000 0.000 0.000; C -0.790 3.449 -2.045; C -1.401 2.069 -2.162; O -0.836 1.182 -1.254; H -1.248 4.134 -2.762; H -0.940 3.851 -1.041; H 0.283 3.411 -2.242; H -2.483 2.124 -1.987; H -1.261 1.685 -3.179; C 1.935 -3.300 -1.418; C 2.315 -1.836 -1.476; O 1.358 -1.038 -0.859; H 0.983 -3.469 -1.922; H 1.835 -3.629 -0.382; H 2.698 -3.913 -1.903; H 2.429 -1.521 -2.520; H 3.284 -1.681 -0.987; C 1.036 3.356 1.770; C 1.302 1.958 2.287; O 0.708 0.989 1.485; H 1.435 3.475 0.761; H -0.037 3.555 1.739; H 1.506 4.101 2.416; H 0.918 1.860 3.309; H 2.383 1.777 2.335; C -2.088 -3.028 2.185; C -2.007 -1.644 2.436; O -1.328 -1.230 0.764; H -1.577 -2.424 1.016; H -1.350 -3.679 2.637; H -3.062 -3.462 1.993; H -2.888 -1.018 2.374; H -1.198 -1.231 3.027"}}, "rates": {"method": "Transition-state theory for this one path, with no tunnelling or recrossing. It's capped where the step or its reverse would outrun the collisions of hard spheres 5 Å across. It's the forward rate alone, in the high-pressure limit, so a small molecule at a reactor's pressure can be far slower, and a surface far faster. The rates aren't checked against measurements, and an error of 10 kJ/mol changes one 8-fold at 300 °C. The methods share their entropies, whose error can be tenfold too, and isn't in the spread.", "200 °C": {"log10_of_the_rate_per_s": {"ωB97M-V": -17.4, "PBE0-D3(BJ)": -17.0, "r²SCAN-D4": -15.4, "ωB97M(2)": -17.4, "CCSD(T)": -17.9}, "spread_across_methods_in_powers_of_ten": 2.5, "in_ωB97M-V": {"set_by": "the saddle", "ΔH_kJ_per_mol": 276, "log10_of_the_prefactor_of_exp(−ΔH/RT)_per_s": 13.0}}, "300 °C": {"log10_of_the_rate_per_s": {"ωB97M-V": -12.0, "PBE0-D3(BJ)": -11.7, "r²SCAN-D4": -10.3, "ωB97M(2)": -12.0, "CCSD(T)": -12.4}, "spread_across_methods_in_powers_of_ten": 2.1, "in_ωB97M-V": {"set_by": "the saddle", "ΔH_kJ_per_mol": 276, "log10_of_the_prefactor_of_exp(−ΔH/RT)_per_s": 13.2}}, "400 °C": {"log10_of_the_rate_per_s": {"ωB97M-V": -8.2, "PBE0-D3(BJ)": -7.9, "r²SCAN-D4": -6.8, "ωB97M(2)": -8.2, "CCSD(T)": -8.5}, "spread_across_methods_in_powers_of_ten": 1.8, "in_ωB97M-V": {"set_by": "the saddle", "ΔH_kJ_per_mol": 277, "log10_of_the_prefactor_of_exp(−ΔH/RT)_per_s": 13.3}}}, "species": [{"species": "Hf(OEt)4", "name": "tetraethoxohafnium", "formula": "C8H20HfO4", "spin": "singlet", "starts_relaxed": {"by the learned potential": 48, "by DFT, until clearly higher": 2}, "in_PBE0-D3(BJ)": {"bonds_to_the_centre": [{"ligand": "OEt", "count": 4, "distances_Å": {"Hf–O": 1.918}, "bond_order": 0.96, "relaxed_force_constant_N_per_m": 390, "ligand's_intrinsic_charge_e": -0.39}], "angles_degrees": {"O–Hf–O": [109, 110]}, "centre's_charge_e": {"intrinsic": 1.56, "Bader": 2.69}, "dipole_moment_D": 0.65, "highest_filled_level_eV": -7.37, "orbital_gap_eV": 7.11, "zero_point_energy_kJ_per_mol": 733.5, "entropy_at_298_K_J_per_mol_K": 653, "strongest_harmonic_infrared_bands_[cm⁻¹,km/mol]": [[521, 207], [1215, 2124], [3004, 382], [3033, 121], [3126, 269]], "atoms_Å": "Hf 0.000 0.000 0.000; C -1.592 0.809 -3.578; C -1.672 1.643 -2.317; O -0.998 1.045 -1.262; H -2.123 1.297 -4.398; H -0.552 0.665 -3.876; H -2.039 -0.174 -3.415; H -1.247 2.638 -2.501; H -2.722 1.793 -2.036; C 1.646 -3.478 -1.186; C 2.029 -2.066 -1.576; O 1.221 -1.126 -0.950; H 0.610 -3.685 -1.463; H 1.745 -3.617 -0.108; H 2.289 -4.204 -1.688; H 1.947 -1.945 -2.663; H 3.076 -1.877 -1.311; C 3.226 1.381 1.994; C 1.811 1.920 1.984; O 0.979 1.159 1.174; H 3.242 0.357 2.372; H 3.642 1.380 0.985; H 3.867 1.994 2.631; H 1.811 2.958 1.629; H 1.410 1.932 3.005; C -2.033 -3.347 0.915; C -2.047 -2.011 1.628; O -1.197 -1.097 1.020; H -2.358 -3.231 -0.121; H -1.026 -3.769 0.912; H -2.702 -4.054 1.409; H -3.066 -1.606 1.639; H -1.745 -2.145 2.674"}}, {"species": "Hf(OH)(OEt)3", "name": "triethoxo(hydroxo)hafnium", "formula": "C6H16HfO4", "spin": "singlet", "starts_relaxed": {"by the learned potential": 48, "by DFT, until clearly higher": 3}, "in_PBE0-D3(BJ)": {"bonds_to_the_centre": [{"ligand": "OH", "count": 1, "distances_Å": {"Hf–O": 1.94}, "bond_order": 0.95, "relaxed_force_constant_N_per_m": 275, "ligand's_intrinsic_charge_e": -0.43}, {"ligand": "OEt", "count": 3, "distances_Å": {"Hf–O": 1.913}, "bond_order": 0.98, "relaxed_force_constant_N_per_m": 378, "ligand's_intrinsic_charge_e": -0.38}], "angles_degrees": {"O–Hf–O": [108, 110, 111]}, "centre's_charge_e": {"intrinsic": 1.58, "Bader": 2.69}, "dipole_moment_D": 1.28, "highest_filled_level_eV": -7.48, "orbital_gap_eV": 7.19, "zero_point_energy_kJ_per_mol": 582.2, "entropy_at_298_K_J_per_mol_K": 584, "strongest_harmonic_infrared_bands_[cm⁻¹,km/mol]": [[1211, 1166], [1263, 240], [3008, 280], [3125, 202], [4025, 179]], "atoms_Å": "Hf 0.000 0.000 0.000; O -0.586 -0.113 1.846; H -1.156 0.210 2.535; C 2.738 -1.838 -2.173; C 2.522 -1.991 -0.683; O 1.465 -1.208 -0.234; H 3.573 -2.457 -2.508; H 1.844 -2.140 -2.722; H 2.959 -0.798 -2.423; H 3.433 -1.709 -0.142; H 2.319 -3.041 -0.440; C -1.524 -1.830 -3.175; C -2.262 -0.948 -2.191; O -1.420 -0.479 -1.190; H -0.719 -1.273 -3.659; H -2.202 -2.195 -3.949; H -1.088 -2.691 -2.665; H -3.087 -1.508 -1.733; H -2.708 -0.094 -2.716; C 2.282 2.586 -1.895; C 1.138 2.925 -0.964; O 0.559 1.781 -0.427; H 3.054 2.023 -1.366; H 1.929 1.979 -2.732; H 2.734 3.495 -2.298; H 1.497 3.562 -0.147; H 0.373 3.497 -1.504"}}, {"species": "C2H4", "name": "ethylene", "formula": "C2H4", "smiles": "C=C", "spin": "singlet"}], "run_times": ["search over shapes, conformers and spins, with the learned potential OrbMol-v2, 3 runs (6 to 33 atoms): 14 to 342 s each on 4 vCPUs (AMD EPYC).", "PBE0-D3(BJ) relaxations and vibrations, in the DFT code, 2 runs (27 to 33 atoms): 409 to 479 s each on 16 vCPUs (AMD EPYC).", "single points in four functionals, with PBE0's charges and bond orders, in the DFT code, 3 runs (27 to 33 atoms): 103 to 127 s each on 16 vCPUs (AMD EPYC).", "PBE0-D3(BJ) relaxations and vibrations, in the DFT code (6 atoms): 10 s on 4 vCPUs (AMD EPYC).", "single points in four functionals, with PBE0's charges and bond orders, in the DFT code (6 atoms): 17 s on 4 vCPUs (AMD EPYC).", "PBE0 single points without and with spin–orbit coupling, in the DFT code, 2 runs (33 atoms): 14 to 17 s each on 16 vCPUs (AMD EPYC).", "CCSD(T) in a triple-zeta basis, and MP2 in a quadruple-zeta one, in the DFT code, 3 runs (27 to 33 atoms): 56 to 63 s each on one H200.", "PBE0 single points without and with spin–orbit coupling, in the DFT code (27 atoms): 15 s on 8 vCPUs (AMD EPYC).", "PBE0 single points without and with spin–orbit coupling, in the DFT code (6 atoms): 3 s on 4 vCPUs (AMD EPYC).", "CCSD(T) in a triple-zeta basis, and MP2 in a quadruple-zeta one, in the DFT code (6 atoms): 5 s on 4 vCPUs (AMD EPYC).", "search for the saddle point, with the learned potential OrbMol-v2 (33 atoms): 786 s on 4 vCPUs (AMD EPYC).", "PBE0-D3(BJ) saddle search and vibrations, in the DFT code (33 atoms): 210 s on 16 vCPUs (AMD EPYC)."]}